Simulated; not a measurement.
{"property": "XPS core-level shifts at a defect", "host": "α-Al₂O₃", "formula": "Al2O3", "space_group": "R-3c", "defect": "Y on a site of Al next to an interstitial O", "symbol": "Y_Al–O_i(0)", "charge": 0, "series": ["Core-level shifts of Y in α-Al₂O₃", "Core-level shifts of the host's atoms around a guest on a site of Al next to an interstitial O in α-Al₂O₃"], "method": "Every value is calculated by DFT, and not measured, in the plane-wave PAW program VASP 6.6.1. The cell has 190 sites, on a lattice from r²SCAN in our DFT code, with one mean-value k-point, a cutoff of 410 eV and the PAW files Al_GW, O and Y_sv. The start is the lowest state of this charge in an earlier search of many sites, shapes and spins, in r²SCAN and HSE06. Its relaxation is in the meta-GGA r²SCAN, as a closed shell. That state's bonds, charges and core levels are used to choose at most three atoms, within 5.5 Å of the defect. On that structure, r²SCAN, the screened hybrid HSE06 and the GGA PBEsol give each one's binding energy as the difference of two total energies (ΔSCF), without and with a whole core hole. Its electron leaves the cell, the valence electrons relax, and the atoms and the other core electrons are held. The hole has no spin, and there is no spin–orbit coupling. Such an energy holds a constant of the PAW file, so only its shift is given, from a reference in the same supercell. Our own code aligns each cell with the perfect one by its far atoms' core levels, and takes out the potential of a charged defect's images, as Kumagai and Oba's point charges (Phys. Rev. B 89, 195205) in the crystal's calculated static permittivity. Bader charges are from critic2, with the smooth valence density summed in the whole density's basins, so they can differ from all-electron ones. The warm-ups start from neutral atoms' density, which in a charged cell draws a harmless warning from VASP's mixer (BRMIX).", "definitions": "A positive shift is to a higher binding energy. It's that between two peaks of one sample, with one Fermi level, in the limit of few defects. A defect that moves the Fermi level also moves all the peaks together, which isn't counted. A charged defect's own potential is counted, with no screening by free carriers or by a nearby defect of the other sign. The initial-state part is from the Kohn–Sham core level in the ground state, and the screening part is the rest, which is negative where the electrons screen the hole better than at the reference. The final state is the one that an SCF with a closed shell reached, and there are no satellites, widths or intensities. Few atoms lie beside a dilute defect, so a shift doesn't show that its peak could be seen. A small v is a vacancy.", "lab_check": "This method missed its lab check, whose mark was a mean miss of 25%. On 36 shifts of a host's atom with one or two known bonds changed, r²SCAN's mean miss was 0.63 eV, or 56% of the measured shifts' mean size (59% in HSE06 and 52% in PBEsol). Of the 34 that were measured at 0.3 eV or more, it gave 33 the right sign and 1 almost no shift, but it gave the smaller shift of Si–H in silicon the wrong sign. All are lines of O, C, Si, Ge or As, so no metal's line was checked, and none was measured at a lone defect in a bulk crystal. They are of the same bond at a surface, at an interface or in a film, where its strain, screening and charge differ. Our shift was too large in 13 of the 14 where our defect was charged (mostly O–H), and too small in 15 of the 22 where it was neutral. On 6 shifts between two forms of a guest, mostly in heavily doped or implanted samples, r²SCAN's mean miss was 2.55 eV (89%), with every sign right. Most of that miss is from two shifts in SiO₂ between forms of opposite charge, which it made about 2.5 times too large.", "known_error": "In our tests in r²SCAN, a cell about twice as large moved 35 shifts at 16 charged defects by a mean 0.02 eV (1.5% of their mean size) and at most 0.08, and 12 shifts at 6 neutral ones by a mean 0.04 eV (6%) and at most 0.15, at a deep defect in silicon. A cutoff of 600 eV with harder PAW files for the light elements moved 20 shifts by a mean 0.01 eV (0.7%). Like atoms' core levels in the perfect cells differ by up to 0.04 eV, and mostly by under 0.01, so a shift of under 0.1 eV means little. Searching 61 defects again, with three times the random moves, found a lower state at 7 of their 183 stable charges (4%).", "lines": [{"line": "Y 3d", "atom": "Y1", "which": "the defect's own Y", "neighbours_in_r²SCAN": "7 O at 2.08 to 2.36 Å", "Bader_charge_in_r²SCAN_e": 2.18, "against": "the line of Y_Al(0) in the same crystal", "shift_eV": {"r²SCAN": -0.15, "HSE06": -0.14, "PBEsol": -0.15}, "agreement_between_methods": "The three methods agree on the sign. They span 0.01 eV, or 7% of their mean size.", "parts_in_r²SCAN_eV": {"initial_state": -0.14, "screening": -0.01}, "alignment_and_images_included_in_r²SCAN_eV": 0.05, "reference_sites_in_r²SCAN": [{"neighbours": "6 O at 2.06 to 2.29 Å", "Bader_charge_e": 2.17}]}, {"line": "O 1s", "atom": "O2", "which": "part of the defect itself, on no site of O's own or sharing one", "neighbours_in_r²SCAN": "1 O at 1.43 Å, 1 Al at 1.72 Å and 1 Y at 2.36 Å", "Bader_charge_in_r²SCAN_e": -0.78, "against": "the line of O in the perfect crystal", "shift_eV": {"r²SCAN": 1.18, "HSE06": 1.38, "PBEsol": 1.12}, "agreement_between_methods": "The three methods agree on the sign. They span 0.26 eV, or 21% of their mean size.", "parts_in_r²SCAN_eV": {"initial_state": 1.25, "screening": -0.07}, "alignment_and_images_included_in_r²SCAN_eV": 0.08, "reference_sites_in_r²SCAN": [{"neighbours": "4 Al at 1.86 to 1.97 Å", "Bader_charge_e": -1.67}]}, {"line": "O 1s", "atom": "O3", "which": "of the O at and around the defect, the one with the largest initial-state shift, which is bonded to the defect's own O", "neighbours_in_r²SCAN": "1 O at 1.43 Å and 3 Al at 1.85 to 1.97 Å", "Bader_charge_in_r²SCAN_e": -0.96, "against": "the line of O in the perfect crystal", "shift_eV": {"r²SCAN": 2.22, "HSE06": 2.36, "PBEsol": 2.17}, "agreement_between_methods": "The three methods agree on the sign. They span 0.19 eV, or 8% of their mean size.", "parts_in_r²SCAN_eV": {"initial_state": 2.46, "screening": -0.24}, "alignment_and_images_included_in_r²SCAN_eV": 0.08, "reference_sites_in_r²SCAN": [{"neighbours": "4 Al at 1.86 to 1.97 Å", "Bader_charge_e": -1.67}]}], "structure_in_r²SCAN": {"shape": "One Y lies 0.30 Å from a 6-fold site of Al, with 7 O at 2.08 to 2.36 Å. One O lies between the sites, with 1 O at 1.43 Å, 1 Al at 1.72 Å and 1 Y at 2.36 Å. Those two atoms are 2.36 Å apart. Of the host's other atoms, these have drawn apart: Al–O from 1.86 to 2.62 Å.", "largest_force_eV_per_Å": 0.03, "triplet_above_the_closed_shell_at_this_structure_and_k_point_eV": 5.19, "nearest_and_most_shifted_atoms": {"columns": "atom, x, y and z (Å from the defect's middle), Bader charge (e), and initial-state shift (eV; Al 2p, O 1s and Y 3d) from its own site in the perfect crystal, or for one of the defect's own atoms from its reference", "rows": ["Y1 -1.140 0.281 0.140 +2.18 -0.14", "O2 1.140 -0.281 -0.140 -0.78 +1.25", "O3 2.063 0.774 -0.415 -0.96 +2.46", "Al4 1.037 -1.401 -1.447 +2.49 -0.56", "O5 -0.135 1.990 -0.480 -1.60 -0.21", "O6 -0.558 -1.596 -0.562 -1.58 -0.57", "O7 -3.160 0.422 -0.481 -1.61 -0.35", "O8 0.265 0.480 1.915 -1.61 -0.46", "O9 -1.982 -1.046 1.782 -1.63 -0.33", "O10 -2.060 1.620 1.797 -1.63 -0.34", "Al11 1.199 1.860 0.972 +2.51 +0.22", "O12 2.048 -2.600 -0.505 -1.67 -0.13", "O13 2.787 -0.926 1.729 -1.67 +0.08", "O14 0.348 0.187 -2.568 -1.67 +0.19", "Al15 3.613 0.323 0.481 +2.51 +0.13", "Al16 1.122 1.778 -1.825 +2.51 +0.17", "O17 1.944 3.103 -0.405 -1.65 -0.45", "O18 -0.579 -3.883 -0.413 -1.66 -0.45"]}, "references": {"Y_Al(0)": "One Y lies 0.32 Å from a 6-fold site of Al, with 6 O at 2.06 to 2.29 Å."}, "primitive_cell_Å": ["-4.7596 0.0000 0.0000", "2.3798 -4.1219 0.0000", "-2.3798 1.3740 4.3321"], "supercell_matrix": [[-2, -3, -1], [0, 2, -1], [3, 0, -1]], "nearest_image_Å": 12.7}, "run_times": ["r²SCAN relaxation in VASP, with core levels and a triplet's single point, 2 runs (190 to 191 atoms): 634 to 742 s each on 16 vCPUs (AMD EPYC).", "r²SCAN relaxation of the perfect cell in VASP, with core levels and Bader charges (190 atoms): 284 s on 16 vCPUs (AMD EPYC).", "r²SCAN single point in VASP, and its Bader charges in critic2, 3 runs (190 to 191 atoms): 190 to 226 s each on 16 vCPUs (AMD EPYC, Intel Xeon).", "r²SCAN single points without a core hole and with each, in VASP, from a semilocal warm-up, 3 runs (190 to 191 atoms): 305 to 1,026 s each on 16 vCPUs (AMD EPYC, Intel Xeon).", "HSE06 single point without a core hole, in VASP, from a semilocal warm-up, 3 runs (190 to 191 atoms): 874 to 1,424 s each on 16 vCPUs (AMD EPYC, Intel Xeon).", "HSE06 single point with a core hole, in VASP, from a semilocal warm-up, 5 runs (190 to 191 atoms): 821 to 1,561 s each on 16 vCPUs (AMD EPYC, Intel Xeon).", "PBEsol single points without a core hole and with each, in VASP, from a semilocal warm-up, 3 runs (190 to 191 atoms): 247 to 517 s each on 16 vCPUs (AMD EPYC, Intel Xeon).", "PBEsol single point without a core hole, in VASP, from a semilocal warm-up (190 atoms): 63 s on 16 vCPUs (Intel Xeon)."]}